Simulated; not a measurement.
{"formula": "BaSr4O5", "space_group": "C2/m", "property": "surface energy and band edges", "of": {"face": "(0 1 0)", "termination": "BaSr4O5, with BaSr4O5 at 1.85 Å beneath it as cut"}, "method": {"name": "r²SCAN on a slab, with HSE06 for the band edges that are marked so", "program": "dft", "known_error": "In our tests on ten faces, ionisation energies were on average 0.4 eV off in HSE06 and 0.8 in r²SCAN, and up to 1.1 and 1.7 too low (MgO), and seven faces' affinities 0.3 and 0.4 eV off on average, and up to 0.9 and 1.2; the surface energy is untested."}, "notes": ["The band edges are the crystal's own, and leave out the face's states in the gap.", "The cut breaks 16.4 Sr–O (2.54 to 2.63 Å) and 4.1 Ba–O (2.71 Å) bonds per nm², for the two new faces together.", "The slab is bare and stoichiometric. A learned potential (PET-OMat) chose its cut and starting positions, from which r²SCAN relaxed it, with its middle held. A reconstruction may have been missed.", "The remaining notes are on the crystal's structure and ground state.", "The gap in r²SCAN is typically 20 to 30% too narrow, by our tests."], "caution": "Some of these results are doubtful; see the notes after them.", "values": {"surface_energy_J_per_m2": 1.19, "ionisation_energy_eV": 3.7, "electron_affinity_eV": 0.29, "ionisation_energy_hse06_eV": 4.32, "electron_affinity_hse06_eV": -0.08, "gap_at_face_eV": 2.17, "filled_surface_states_above_valence_top_eV": 0.61, "empty_surface_states_below_conduction_bottom_eV": 0.64, "tensile_surface_stress_averaged_over_directions_N_per_m": 0.7, "outer_atoms_move_out_from_slab_middle_A": {"Sr": -0.15, "O": {"least": -0.28, "greatest": -0.16}, "Ba": 0.08}}, "structure": {"cell": {"a": 12.295, "b": 3.698, "c": 9.095, "beta": 119.55}, "sites": [["Ba", "2a", 0, 0, 0], ["Sr", "4i", 0.1982, 0, 0.7963], ["Sr", "4i", 0.399, 0, 0.5952], ["O", "2c", 0, 0, 0.5], ["O", "4i", 0.2038, 0, 0.309], ["O", "4i", 0.3943, 0, 0.108]], "relaxed_in": "r²SCAN", "starting_structure": "a calculated one from the Alexandria database", "slab": {"atoms": 90, "thickness_A": 16.6, "surface_cell": {"a": 9.09, "b": 11.12, "gamma": 74.2}}}, "ground_state": {"method": "r²SCAN", "program": "dft", "energy_above_hull_meV_per_atom": 17, "magnetic_order": "none"}, "notes_on_the_results": {"notes": ["The lowest of the face's empty states lies only 0.93 eV under the vacuum level, and so may reach well outside the face."]}, "run_times": {"this_property": ["The learned potential PET-OMat, first guess at the structure, which DFT may not use (10 atoms): 8 s on 4 vCPUs (AMD EPYC).", "The learned potential PET-OMat, screening and relaxations of candidate slabs, 3 runs (at most 128 atoms): from 40 s (1 face) to 3.1 min (18 faces) on 16 vCPUs, summing to 4.5 min.", "r²SCAN relaxation in a fixed cell (40 atoms, 4 k-points, cell with vacuum, 4 steps): 83 s on 4 vCPUs (Intel Xeon Platinum 8488C).", "r²SCAN single point, 3 runs: from 11 s (10 atoms, 90 k-points) to 83 s (40 atoms, 9 k-points, cell with vacuum) on 4 vCPUs (Intel Xeon), summing to 1.8 min.", "r²SCAN relaxation in a fixed cell, 5 runs (cell with vacuum): from 23 s (40 atoms, 5 k-points, 4 steps) to 74 s (90 atoms, 4 k-points, 7 steps) on 16 vCPUs (Intel Xeon), summing to 3.9 min.", "r²SCAN single point, 7 runs (cell with vacuum): from 14 s (40 atoms, 12 k-points) to 56 s (60 atoms, 12 k-points) on 16 vCPUs, summing to 3.8 min.", "r²SCAN single point, 2 runs: 19 s (10 atoms, 78 k-points) and 61 s (40 atoms, 4 k-points, cell with vacuum) on 4 vCPUs (Intel Xeon).", "r²SCAN single point with band energies, 3 runs (cell with vacuum): from 47 s (60 atoms, 9 k-points, bands at 20 k-points) to 86 s (60 atoms, 12 k-points, bands at 15 k-points) on 16 vCPUs, summing to 3.1 min.", "r²SCAN single point with band energies, 2 runs (10 atoms, bands at 1 k-point): 8 s (54 k-points) and 11 s (30 k-points) on 4 vCPUs (Intel Xeon).", "HSE06 single point with band energies (10 atoms, 30 k-points, bands at 3 k-points): 12 s on 16 vCPUs (Intel Xeon).", "HSE06 single point, 3 runs (4 k-points, cell with vacuum): from 31 s to 2.0 min (both of those: 40 atoms) on 16 vCPUs, summing to 4.3 min.", "Together these used 5.6 vCPU-hours.", "These runs were for 3 cuts of its faces together."]}}